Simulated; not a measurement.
{"formula": "UHCl2", "space_group": "P6_3/mmc", "property": "orbital make-up of the electronic states", "method": {"name": "r²SCAN+rVV10, with Löwdin's projections of the states", "program": "our DFT code", "known_error": "In our tests on 61 crystals, our DFT code and VASP agreed within 0.05 eV on a centre and 1 point on a share nine times in ten, but another choice of orbitals often changes a share by 10 to 60% of itself, and typically moves a centre by 0.1 eV, or by 0.3 for an early metal's d and 0.7 for a metal's p."}, "notes": ["Our DFT code projects the states on free atoms' orbitals, made orthogonal by Löwdin's method, and our own script averages over energy, so counts and shares are approximate.", "A shell's centre is the mean energy of the middle 80% of its filled states, over all its element's atoms, and its marks are the means around their 10% and 90% points. Its count includes its share of the bonds, so a formally empty shell has one too.", "Energies are from the valence-band top, and states are counted down to −12 eV, or −17 for U 6d and Cl 3p. A shell may have gaps between its marks, so its centre is a mean and needn't be a level. Weight in a distant band can pull a mark far out, and the centre too.", "In reality the 5f states of U are much changed by spin–orbit coupling and by correlation, which are left out, so their figures are only a rough guide.", "The shares of the highest filled and the lowest empty state are means over any states that are degenerate with them. Those within 0.3 eV can differ, since a flatter band nearby can outweigh that state.", "The rest of the states lies in shells that aren't named, such as most elements' outer s, or in no orbital, as between the atoms. Most metals' empty p shells aren't projected on, so their neighbours' counts and shares take in part of that weight.", "The d shell of U is wide enough to take in part of the neighbours' states, so its weight in the filled states can be too high.", "The remaining notes are on the crystal's structure and ground state.", "A partly filled 5f shell has several states in r²SCAN, and a calculation can end in one that is up to 0.1 eV per atom above the lowest, with another gap and another ranking of the magnetic orders.", "The ground state's moments on uranium are the spins alone, without the orbital moments that spin–orbit coupling brings. The real moments on uranium, and their order, may be quite different, or they may vanish.", "r²SCAN puts the filled 5f levels of uranium too high and the empty ones too low, so the real gap may be much wider than r²SCAN's, as it was by 1.5 to 2 eV in our tests of three dioxides.", "With spin–orbit coupling a gap in r²SCAN+rVV10 is usually too narrow, so it needn't be nearer the real one than the gap without.", "r²SCAN+rVV10 can choose the wrong magnetic order, or give one to a crystal that really has none."], "caution": "The crystal's structure or ground state is in some doubt; see the notes after the results.", "values": {"filled_shells": {"U 6d": {"electrons_per_atom": 1.7, "centre_eV": -5.23, "lower_mark_eV": null, "upper_mark_eV": -3.2}, "U 5f": {"electrons_per_atom": 3.2, "centre_eV": -0.21, "lower_mark_eV": -2.7, "upper_mark_eV": 0.0}, "H 1s": {"electrons_per_atom": 1.0, "centre_eV": -4.38, "lower_mark_eV": -6.6, "upper_mark_eV": -3.7}, "Cl 3p": {"electrons_per_atom": 5.3, "centre_eV": -5.21, "lower_mark_eV": -6.3, "upper_mark_eV": -4.3}}, "shares_within_0.3_eV_of_the_valence_band_top_percent": {"U 5f": 94, "U 6d": 3, "Cl 3p": 2, "the rest": 1}, "shares_within_0.3_eV_of_the_conduction_band_bottom_percent": {"U 5f": 77, "U 6d": 15, "Cl 3p": 4, "the rest": 4}, "shares_of_the_highest_filled_state_percent": {"U 5f": 92, "Cl 3p": 4, "U 6d": 3, "H 1s": 1}, "shares_of_the_lowest_empty_state_percent": {"U 5f": 72, "U 6d": 18, "Cl 3p": 5, "the rest": 5}}, "structure": {"cell": {"a": 3.915, "c": 12.89}, "sites": [["U", "2b", 0, 0, 0.25], ["H", "2c", "1/3", "2/3", 0.25], ["Cl", "4f", "1/3", "2/3", 0.6113]], "relaxed_in": "r²SCAN+rVV10", "starting_structure": "a calculated one from the Open Quantum Materials Database"}, "ground_state": {"method": "r²SCAN+rVV10", "program": "our DFT code", "energy_above_hull_meV_per_atom": 19, "magnetic_order": "antiferromagnetic"}, "notes_on_the_results": {"notes": ["Part of U 6d lies far down, among the s bands, which pull its lower mark down to −8.2 eV, so that isn't given as a value.", "The remaining notes are on the crystal's structure and ground state.", "In its magnetic order, a distortion strains the crystal by up to 0.2% and shifts atoms by up to 0.02 Å, which is averaged out in the structure that is given."]}, "run_times": {"this_property": ["Our DFT code, r²SCAN+rVV10 single point with density of states (16 atoms, 84 k-points, 560-point k-mesh for the density of states, spin-polarised): 35 s on 16 vCPUs (AMD EPYC)."]}}